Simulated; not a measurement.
{"formula": "Nb2RuZn3", "space_group": "P6_3/mmc", "property": "relaxed structure and formation energy", "method": {"name": "r²SCAN", "program": "dft", "known_error": "On alloys and other crystals with few anions or none in our tests, it missed measured formation enthalpies by 0.05 eV per atom and volumes by 1.5% on average. Its competing phases and elements may have used any of our builds. Put on one zero, their energies agreed within 0.13 meV per atom in nine of ten, but about one magnetic run in fifty ended in another state."}, "notes": ["A learned potential took the relaxation's first steps, and DFT finished it. No distortion of lower symmetry was looked for, except any that an order of spins or orbitals brings, so the crystal may be unstable against one.", "The hull is built from a list of measured and predicted phases of these elements, in the same method. Most of those were relaxed by a learned potential and then loosely by DFT, which in a few left the potential's cell as it was.", "In our tests the cohesive energies of 22 transition metals missed by 0.4 eV per atom on average, and a compound carries its elements' errors in proportion.", "The states at the Fermi level are averaged over about 0.1 eV.", "The formation energy is relative to bcc Nb, hcp Ru and hcp Zn.", "Our list of phases has no other structure of this formula, so none was compared."], "values": {"formation_energy_eV_per_atom": -0.167, "energy_above_hull_meV_per_atom": 104, "cohesive_energy_eV_per_atom": 4.1, "band_gap_eV": 0.0, "states_at_fermi_level_per_eV_per_atom": 0.73, "unenhanced_sommerfeld_coefficient_mJ_per_K2_per_mol_of_atoms": 1.72, "density_g_per_cm3": 8.96, "volume_Å3_per_atom": 14.91, "magnetic_order": "none", "dimensions_of_bonding": 3, "is_polar": false, "nearest_neighbours_Å": {"Zn–Zn": 2.43, "Ru–Zn": 2.57, "Nb–Ru": 2.89}, "neighbours": {"Nb": "3 Ru at 2.89 Å, 9 Zn (3 at 2.91 and 6 at 2.99 Å) and 4 Nb (3 at 2.98 and 1 at 3.37 Å)", "Ru": "6 Zn at 2.57 Å and 6 Nb at 2.89 Å [icosahedron]", "Zn": "4 Zn (2 at 2.43 and 2 at 2.51 Å), 2 Ru at 2.57 Å and 6 Nb (2 at 2.91 and 4 at 2.99 Å) [icosahedron]"}, "lowest_mixture_of_other_formulas": [{"formula": "NbZn2", "space_group": "P6_3/mmc", "share_of_atoms": 0.667, "formation_energy_eV_per_atom": -0.232, "structure_is_from": "the Materials Project"}, {"formula": "Nb2Ru3Zn", "space_group": "Cmmm", "share_of_atoms": 0.333, "formation_energy_eV_per_atom": -0.348, "structure_is_from": "Alexandria"}], "energy_above_that_mixture_meV_per_atom": 104}, "structure": {"cell": {"a": 4.941, "c": 8.464}, "sites": [["Nb", "4f", "1/3", "2/3", 0.051], ["Ru", "2a", 0, 0, 0], ["Zn", "6h", 0.8305, 0.661, 0.25]], "relaxed_in": "r²SCAN", "before_relaxation": {"source": "a calculated one from the Alexandria database", "space_group": "P6_3/mmc", "cell": {"a": 4.985, "c": 8.545}, "sites": [["Nb", "4f", "1/3", "2/3", 0.0509], ["Ru", "2a", 0, 0, 0], ["Zn", "6h", 0.8304, 0.6608, 0.25]]}}, "notes_on_the_results": {"notes": ["No lower state came from starting with parallel or opposed spins."]}, "run_times": {"relaxation_and_ground_state": ["The learned potential PET-MAD, first guess at the structure, which DFT may not use (12 atoms): 11 s on 4 vCPUs (Intel Xeon).", "r²SCAN single point, 9 runs (12 atoms): from 7 s (240 k-points, light settings) to 22 s (245 k-points, spin-polarised, light settings) on 4 vCPUs (Intel Xeon), summing to 2.3 min.", "r²SCAN single point, 3 runs (24 atoms, spin-polarised, light settings): from 18 s (147 k-points) to 25 s (120 k-points) on 16 vCPUs (Intel Xeon), summing to 62 s.", "r²SCAN relaxation (12 atoms, 320 k-points, 6 steps): 8 s on 16 vCPUs (Intel Xeon).", "r²SCAN single point with band energies (12 atoms, 320 k-points, bands at 125 k-points): 12 s on 16 vCPUs (Intel Xeon).", "Together these used 32 vCPU-minutes."]}}